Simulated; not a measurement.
{"formula": "Rb2NiHCl6", "space_group": "C2/m", "property": "refractive index and optical absorption", "method": {"name": "r²SCAN+U+rVV10 by independent particles, moved to HSE06's gap, without excitons, local fields, phonons or spin–orbit coupling", "program": "dft", "known_error": "We have no test on magnets, and in our tests on 54 other crystals with direct gaps over 1.2 eV, it missed the refractive index measured below the gap by 3% on average."}, "notes": ["In a magnet one shift for all transitions is crude, and those within an ion's own shell, which colour many such crystals, are missing.", "The onsets share the error of HSE06's gap. In our tests on 44 magnetic insulators of 3d metals, HSE06 missed the measured gap, mostly an edge of absorption, by 0.7 eV on average, and was usually too wide.", "The remaining notes are on the crystal's structure and ground state.", "In our tests on five chlorides and bromides, the gap in r²SCAN with a U was up to 1.5 eV too narrow.", "r²SCAN+U+rVV10 can choose the wrong magnetic order, or give one to a crystal that really has none.", "With a U, an order of the d orbitals can distort a crystal far more than it really does."], "structure": {"cell": {"a": 11.129, "b": 7.161, "c": 7.736, "beta": 130.33}, "sites": [["Rb", "4i", 0.2418, 0, 0.7144], ["Ni", "2a", 0, 0, 0], ["H", "2d", 0, 0.5, 0.5], ["Cl", "4i", 0.3174, 0, 0.3498], ["Cl", "8j", 0.0233, 0.2175, 0.8203]], "relaxed_in": "r²SCAN+U+rVV10 (U = 2.4 eV on Ni)", "starting_structure": "a calculated one from the Alexandria database"}, "values": {"refractive_index_at_long_wavelengths": 2.01, "electronic_permittivity": 4.03, "refractive_index_at_589_nm": 2.53, "refractive_index_at_589_nm_by_polarisation": {"nearly perpendicular to the bc plane": 2.14, "along b": 2.63, "at 5° from c": 2.76}, "birefringence_at_long_wavelengths": 0.166, "birefringence_at_589_nm": 0.628, "abbe_number": null, "onset_of_direct_absorption_at_1_per_μm_eV": 2.09, "onset_above_band_gap_eV": 0.05, "onset_of_direct_absorption_at_10_per_μm_eV": 2.31, "direct_absorption_at_589_nm_per_μm": 1.4, "efficiency_of_an_ideal_solar_cell_0.5_μm_thick_by_direct_absorption_percent": 20.4}, "ground_state": {"method": "r²SCAN+U+rVV10", "program": "dft", "energy_above_hull_meV_per_atom": 78, "magnetic_order": "antiferromagnetic"}, "notes_on_the_results": {"notes": ["Every transition is moved up by 0.99 eV, which makes the least direct gap 2.05 eV, as in HSE06. That is also its band gap, to within 0.02 eV.", "The transition across r²SCAN+U+rVV10's least direct gap is forbidden or nearly so: its Kane energy 2|p|²/m is under 0.01 eV. No transition at that point up to 3.0 eV higher has a mean Kane energy of 1 eV.", "The polarisations' onsets lie close together: their spread, from where one reaches 1 per μm to where all do, is 0.03 eV.", "Up to 9 eV, the mean ε₂, smoothed by 0.1 eV, has 5 peaks, of which the lowest in energy and the most prominent are 5.3 at 2.5 eV, 3.5 at 3.6 eV, 1.6 at 6.1 eV and 3.4 at 8.3 eV.", "Light of 589 nm lies above the direct gap, so the index there is the real part of a complex one, which we haven't tested and which can change fast with the wavelength. The mean index doesn't rise from 656 nm to 486, where it is 2.28 and 2.22, so it has no Abbe number.", "Sunlight (AM1.5G) offers 13.7 mA/cm² above the band gap of 2.04 eV, of which a film 500 nm thick on a mirror, with no reflection at its front, absorbs 12.8. With only the radiative loss of a perfect absorber with that gap, a film's efficiency would be 20.4%.", "The remaining notes are on the crystal's structure and ground state.", "The crystal's relaxation began in space group I4/mmm with 10 atoms in the primitive cell, and didn't keep that symmetry."]}, "run_times": {"this_property": ["HSE06 single point with band energies (20 atoms, 18 k-points, bands at 6 k-points, spin-polarised): 76 s on 16 vCPUs (Intel Xeon).", "r²SCAN+U+rVV10 single point with independent-particle optics (20 atoms, 108 k-points, 176 bands, k·p interpolation between the k-points, spin-polarised): 2.8 min on 16 vCPUs (Intel Xeon).", "r²SCAN+U+rVV10 single point with independent-particle optics (20 atoms, 108 k-points, 1 k-point for the optics, 40 empty bands, spin-polarised): 65 s on 16 vCPUs (Intel Xeon).", "Together these used 82 vCPU-minutes."]}}